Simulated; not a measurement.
{"formula": "Nb3Co8Zn", "space_group": "R3m", "property": "magnetic ground state among collinear orders", "method": {"name": "r²SCAN", "program": "dft", "known_error": "On metals of V to Ni other than oxides and halides in our tests, it told rightly whether a magnet has a net moment or is an antiferromagnet in 82 of 96, made strong magnets' net moments 14% too large on average, and gave moments to 13 of 22 that have no magnetic order. Its competing phases and elements may have used any of our builds. Put on one zero, their energies agreed within 0.13 meV per atom in nine of ten, but about one magnetic run in fifty ended in another state."}, "notes": ["The moments are spins alone, and a site's is that within a sphere whose radius is about 0.4 of its atom's shortest bond.", "A label such as Nb1 counts that element's sites, in the structure's order.", "Moments that are too large can reverse the polarisation's sign, as they do in iron.", "r²SCAN puts the magnetic metals Cr, Fe and Co too low in energy beside many of their compounds, so one that has been made can seem unstable, most of all where that element is among its competing phases.", "In our tests r²SCAN made most magnetic metals' net moments too large, a few by over half. A weak moment can be several times too large, and even a large one may not be real."], "caution": "Some of these results are doubtful; see the notes after them.", "values": {"magnetic_order": "ferromagnetic", "kind_of_order_is_decided_in_this_method": true, "net_moment_μB_per_formula_unit": 12.45, "magnetisation_T": 0.95, "site_moments_μB": {"Nb1": -0.24, "Nb2": 0.33, "Nb3": 0.06, "Co1": 1.59, "Co2": 1.6, "Co3": 1.62, "Co4": 1.72, "Zn": -0.03}, "spin_polarisation_at_fermi_level_percent": -28, "list_of_orders": [{"order": "parallel spins", "energy_meV_per_magnetic_atom": 0}, {"order": "spins opposed in all of the Co1–Co3 pairs at 2.36 Å, none of the Co1–Co4 pairs at 2.37 Å, none of the Co2–Co4 pairs at 2.39 Å and none of the Co2–Co3 pairs at 2.40 Å", "energy_meV_per_magnetic_atom": 15.8}, {"order": "spins opposed in none of the Co1–Co3 pairs at 2.36 Å, all of the Co1–Co4 pairs at 2.37 Å, none of the Co2–Co4 pairs at 2.39 Å and none of the Co2–Co3 pairs at 2.40 Å", "energy_meV_per_magnetic_atom": 17.3}]}, "structure": {"cell": {"a": 4.757, "c": 23.328}, "sites": [["Nb", "3a", 0, 0, 0], ["Nb", "3a", 0, 0, 0.1251], ["Nb", "3a", 0, 0, 0.5026], ["Co", "3a", 0, 0, 0.3137], ["Co", "3a", 0, 0, 0.8136], ["Co", "9b", 0.1673, 0.8327, 0.3958], ["Co", "9b", 0.1658, 0.8342, 0.8976], ["Zn", "3a", 0, 0, 0.6271]], "relaxed_in": "r²SCAN", "starting_structure": "a calculated one from the Alexandria database"}, "ground_state": {"method": "r²SCAN", "program": "dft", "energy_above_hull_meV_per_atom": 53}, "notes_on_the_results": {"notes": ["By their coarse meshes of k-points, the list's energies can be several meV off.", "The polarisation is averaged over about 0.1 eV, and is negative since it favours the minority spin.", "This is the lowest state found from 21 collinear starts. The list's distances and energies, per Co, are from rougher runs with fewer k-points, on the structure relaxed from parallel spins. With the two compared states relaxed and with the full k-points, the best other state lies 8.0 meV per Co higher. The best other state turns over less often than the simplest orders do, as with two layers up and two down, or unevenly, as with one spin in four. Against parallel spins, the lowest of the simplest lies at +28 meV per Co with the full k-points. The list leaves out further states, from +24 up."]}}